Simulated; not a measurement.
{"formula": "Sn3P2Se6", "space_group": "P-3", "property": "lattice thermal conductivity", "of": {"temperature_K": 300}, "method": {"name": "harmonic phonons by finite displacements in r²SCAN+rVV10", "program": "Our DFT code for the forces and phonopy 4.13 for the interpolation, with our own scripts for the force constants and sums", "known_error": "In our tests of r²SCAN, 11 of 136 crystals with a measured structure had an imaginary mode, and in 7 crystals whose lowest mode was at 20i to 73i cm⁻¹, VASP's lay within 9 cm⁻¹ of it."}, "notes": ["The electrons are smeared by 0.15 eV, which weakens any anomaly that comes from the Fermi surface.", "In a metal an imaginary mode can depend on the functional: in our test on a compound without moments, one of about 70i cm⁻¹ in r²SCAN was a real 75 in PBEsol.", "The k-points can move a metal's low modes far: in our tests a denser mesh raised one by half in one metal, and made a large imaginary one real in another.", "The values leave out spin–orbit coupling."], "caution": "The crystal's structure or ground state is in some doubt; see the notes after the results.", "values": {"conductivity_W_per_m_K": null}, "structure": {"cell": {"a": 7.235, "c": 6.535}, "sites": [["Sn", "1a", 0, 0, 0], ["Sn", "2d", "1/3", "2/3", 0.3459], ["P", "2d", "1/3", "2/3", 0.8909], ["Se", "6g", 0.0909, 0.3627, 0.7272]], "relaxed_in": "r²SCAN+rVV10", "starting_structure": "a calculated one from the Alexandria database"}, "ground_state": {"method": "r²SCAN+rVV10", "program": "our DFT code", "energy_above_hull_meV_per_atom": 151, "magnetic_order": "none"}, "notes_on_the_results": {"notes": ["No conductivity was calculated, since the Boltzmann equation needs every phonon to be real.", "There are imaginary modes at 2 of the 4 wavevectors that were calculated. The lowest calculated mode is 20i cm⁻¹ at M. It has 70% of its kinetic energy on Se and 27% on Sn, and moves the atoms mostly perpendicular to c. Se moves furthest. So the crystal, as calculated, would probably distort at 0 K, unless zero-point motion prevents it. Heat can make such a structure stable, which harmonic phonons can't show.", "The remaining notes are on the crystal's structure and ground state.", "The ground state's bands, in r²SCAN+rVV10, touch or overlap only slightly, and that functional can close a real gap."]}, "run_times": {"this_property": ["Our DFT code, r²SCAN+rVV10 single point, 92 runs: from 13 s (11 atoms, 216 k-points) to 3.6 min (22 atoms, 288 k-points) on 16 vCPUs, summing to 2.4 h.", "phonopy, phonon spectrum and thermal properties from given force constants (11 atoms): 2 s on 4 vCPUs (Intel Xeon).", "phonopy, phonon density of states from given force constants (11 atoms): 2 s on 4 vCPUs (Intel Xeon).", "Together these used 38 vCPU-hours."]}}